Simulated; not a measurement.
{"formula": "Mg6Sn2Si", "space_group": "Immm", "property": "orbital make-up of the electronic states", "method": {"name": "r²SCAN, with Löwdin's projections of the states", "program": "our DFT code", "known_error": "In our tests on 61 crystals, our DFT code and VASP agreed within 0.05 eV on a centre and 1 point on a share nine times in ten, but another choice of orbitals often changes a share by 10 to 60% of itself, and typically moves a centre by 0.1 eV, or by 0.3 for an early metal's d and 0.7 for a metal's p."}, "notes": ["Our DFT code projects the states on free atoms' orbitals, made orthogonal by Löwdin's method, and our own script averages over energy, so counts and shares are approximate.", "A shell's centre is the mean energy of the middle 80% of its filled states, over all its element's atoms, and its marks are the means around their 10% and 90% points. Its count includes its share of the bonds, so a formally empty shell has one too.", "Energies are from the valence-band top, and states are counted down to −17 eV. A shell may have gaps between its marks, so its centre is a mean and needn't be a level. Weight in a distant band can pull a mark far out, and the centre too.", "The shares of the highest filled and the lowest empty state are means over any states that are degenerate with them. Those within 0.3 eV can differ, since a flatter band nearby can outweigh that state.", "These states are calculated without spin–orbit coupling, which would split Sn 5p."], "caution": "Some of these results are doubtful; see the notes after them.", "values": {"filled_shells": {"Sn 5s": {"electrons_per_atom": 1.7, "centre_eV": -7.78, "lower_mark_eV": -8.7, "upper_mark_eV": -4.5}, "Sn 5p": {"electrons_per_atom": 4.7, "centre_eV": -2.34, "lower_mark_eV": -4.3, "upper_mark_eV": -0.8}, "Si 3p": {"electrons_per_atom": 4.6, "centre_eV": -2.57, "lower_mark_eV": -4.4, "upper_mark_eV": -1.0}}, "shares_within_0.3_eV_of_the_valence_band_top_percent": {"Sn 5p": 69, "Si 3p": 25, "the rest": 6}, "shares_within_0.3_eV_of_the_conduction_band_bottom_percent": {"Sn 5p": 2, "Si 3p": 1, "Sn 5s": 1, "the rest": 97}, "shares_of_the_highest_filled_state_percent": {"Sn 5p": 77, "Si 3p": 20, "the rest": 3}, "shares_of_the_lowest_empty_state_percent": {"the rest": 100}}, "structure": {"cell": {"a": 4.684, "b": 6.629, "c": 14.027}, "sites": [["Mg", "4g", 0, 0.2629, 0], ["Mg", "8l", 0, 0.2428, 0.3399], ["Sn", "4i", 0, 0, 0.1662], ["Si", "2c", 0.5, 0.5, 0]], "relaxed_in": "r²SCAN", "starting_structure": "a calculated one from the Materials Project"}, "ground_state": {"method": "r²SCAN", "program": "our DFT code", "energy_above_hull_meV_per_atom": 11, "magnetic_order": "none"}, "notes_on_the_results": {"notes": ["The rest of the states lies in shells that aren't named, such as most elements' outer s, or in no orbital, as between the atoms. At the conduction-band bottom it is so large that the named shells are a poor description. Most metals' empty p shells aren't projected on, so their neighbours' counts and shares take in part of that weight.", "The remaining notes are on the crystal's structure and ground state.", "In r²SCAN, a gap as narrow as this crystal's is often half the real one, or less."]}, "run_times": {"this_property": ["Our DFT code, r²SCAN single point with density of states (9 atoms, 7×7×7 k-mesh, 13×13×13 k-mesh for the density of states): 30 s on 16 vCPUs (AMD EPYC)."]}}